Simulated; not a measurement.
{"formula": "SrZrP2", "space_group": "R3m", "property": "band gap", "method": {"name": "HSE06, without phonons or spin–orbit coupling", "program": "dft", "known_error": "In our tests HSE06 closed several narrow gaps, of up to 0.3 eV, and an optical one of 0.75 eV. A zero can also be false where the real crystal has a lower symmetry."}, "values": {"band_gap_eV": 0.0}, "structure": {"cell": {"a": 3.908, "c": 21.248}, "sites": [["Sr", "3a", 0, 0, 0], ["Zr", "3a", 0, 0, 0.1711], ["P", "3a", 0, 0, 0.5727], ["P", "3a", 0, 0, 0.767]], "relaxed_in": "r²SCAN", "starting_structure": "a calculated one from the Alexandria database"}, "ground_state": {"method": "r²SCAN", "program": "dft", "energy_above_hull_meV_per_atom": 85, "band_gap_eV": 0.0, "magnetic_order": "none"}, "notes_on_the_results": {"notes": ["The valence and conduction bands overlap, by at least 0.18 eV.", "The remaining notes are on the crystal's structure and ground state.", "The crystal lies 85 meV per atom above another structure of this formula, one from Alexandria in space group R-3m."]}, "run_times": {"this_property": ["HSE06 single point with band energies (4 atoms, 196 k-points, bands at 3 k-points): 18 s on 16 vCPUs (Intel Xeon)."]}}